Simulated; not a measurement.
{"formula": "Sr3Ir3Ga8", "space_group": "Immm", "property": "orbital make-up of the electronic states", "method": {"name": "r²SCAN, with Löwdin's projections of the states", "program": "our DFT code", "known_error": "In our tests on 61 crystals, our DFT code and VASP agreed within 0.05 eV on a centre and 1 point on a share nine times in ten, but another choice of orbitals often changes a share by 10 to 60% of itself, and typically moves a centre by 0.1 eV, or by 0.3 for an early metal's d and 0.7 for a metal's p."}, "notes": ["Our DFT code projects the states on free atoms' orbitals, made orthogonal by Löwdin's method, and our own script averages over energy, so counts and shares are approximate.", "A shell's centre is the mean energy of the middle 80% of its filled states, over all its element's atoms, and its marks are the means around their 10% and 90% points. Its count includes its share of the bonds, so a formally empty shell has one too.", "Energies are from the Fermi level, and states are counted down to −12 eV, or −17 for Ga 4s and Ga 4p. A shell may have gaps between its marks, so its centre is a mean and needn't be a level. Weight in a distant band can pull a mark far out, and the centre too.", "Densities of states are of both spins, and are converged to about 5%, except beside narrow peaks and in dips. Those at the Fermi level are averaged over about 0.1 eV, so beside a steep edge they take in its tail.", "The rest of the states lies in shells that aren't named, such as most elements' outer s, or in no orbital, as between the atoms. Most metals' empty p shells aren't projected on, so their neighbours' counts and shares take in part of that weight.", "The empty d shell of Sr is projected on for the shares, and not for the counts.", "The d shell of Sr is wide enough to take in part of the neighbours' states, so its weight at the Fermi level can be too high.", "These states are calculated without spin–orbit coupling, which would split Ir 5d."], "values": {"filled_shells": {"Ir 5d": {"electrons_per_atom": 8.2, "centre_eV": -2.57, "lower_mark_eV": -4.7, "upper_mark_eV": -1.0}, "Ga 4s": {"electrons_per_atom": 1.2, "centre_eV": -6.54, "lower_mark_eV": -9.3, "upper_mark_eV": -2.0}, "Ga 4p": {"electrons_per_atom": 2.3, "centre_eV": -3.16, "lower_mark_eV": -7.5, "upper_mark_eV": -0.6}}, "states_at_the_fermi_level_per_eV_per_atom": 0.45, "mean_states_per_eV_per_atom_in_ranges_from_the_fermi_level": {"−1.5 to 0 eV": 0.52, "−0.3 to 0 eV": 0.48, "0 to 0.3 eV": 0.47, "0 to 1.5 eV": 0.36}, "shares_at_the_fermi_level_percent": {"Ga 4p": 44, "Ir 5d": 30, "Sr 4d": 16, "Ga 4s": 5, "the rest": 6}, "states_at_the_fermi_level_per_eV_per_atom_of_its_element": {"Sr 4d": 0.33, "Ir 5d": 0.62, "Ga 4s": 0.039, "Ga 4p": 0.34}}, "structure": {"cell": {"a": 4.308, "b": 10.095, "c": 12.723}, "sites": [["Sr", "2a", 0, 0, 0], ["Sr", "4i", 0, 0, 0.3184], ["Ir", "2d", 0.5, 0, 0.5], ["Ir", "4h", 0, 0.2216, 0.5], ["Ga", "8l", 0, 0.2919, 0.1153], ["Ga", "8l", 0, 0.3507, 0.3307]], "relaxed_in": "r²SCAN", "starting_structure": "a calculated one from the Alexandria database"}, "ground_state": {"method": "r²SCAN", "program": "our DFT code", "energy_above_hull_meV_per_atom": 118, "magnetic_order": "none"}, "notes_on_the_results": {"notes": ["Within 1.5 eV of the Fermi level the density of states, per eV and atom and averaged over about 0.1 eV, is highest (0.82) at −1.45 eV. Within 1.5 eV of the Fermi level it is lowest (0.22) at +0.85 eV."]}, "run_times": {"this_property": ["Our DFT code, r²SCAN single point with density of states, 2 runs (14 atoms, 9×9×9 k-mesh, 17×17×17 k-mesh for the density of states): 4.4 to 5.0 min each on 16 vCPUs (Intel Xeon).", "Of these, the runs added for the analysis of the shells (methods run: r²SCAN) used 79 vCPU-minutes.", "Of these, the runs added for the analysis of the Fermi level (methods run: r²SCAN) used 70 vCPU-minutes.", "A calculation may also rest on runs that weren't added for it."]}}